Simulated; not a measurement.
{"formula": "Ti2FeIr2AuAl2", "space_group": "P-4m2", "property": "magnetic moments under pressure", "method": {"name": "r²SCAN, from cells of slightly less and more volume with the shape and atoms relaxed, at 0 K", "program": "dft", "known_error": "In our tests of r²SCAN on three strongly magnetic metals, the net moment's fall with pressure was within 12% of the measured one in two of them, but three times too small in YFe₂, and in 29 crystals whose d ln m/d ln V was 1 or more, another meta-GGA found no magnetic order in half, and typically differed by a factor of two in the rest."}, "notes": ["The values leave out spin–orbit coupling.", "The remaining notes are on the crystal's structure and ground state.", "r²SCAN puts the magnetic metals Cr, Fe and Co too low in energy beside many of their compounds, so one that has been made can seem unstable, most of all where that element is among its competing phases.", "r²SCAN can give a metal moments that are too large, or that the real one lacks, and can choose the wrong order."], "structure": {"cell": {"a": 4.272, "c": 6.323}, "sites": [["Ti", "2g", 0, 0.5, 0.2325], ["Fe", "1a", 0, 0, 0], ["Ir", "1b", 0.5, 0.5, 0], ["Ir", "1d", 0, 0, 0.5], ["Au", "1c", 0.5, 0.5, 0.5], ["Al", "2g", 0, 0.5, 0.76]], "relaxed_in": "r²SCAN", "starting_structure": "a calculated one from the Open Quantum Materials Database"}, "values": {"log_moment_slope_with_log_volume": 2.36, "hydrostatic_bulk_modulus_GPa": 195}, "ground_state": {"method": "r²SCAN", "program": "dft", "energy_above_hull_meV_per_atom": 75, "magnetic_order": "antiferromagnetic"}, "notes_on_the_results": {"notes": ["With 2% less and more volume (steps of 0.02 in ln V), and the shape and atoms relaxed, in the same magnetic order, the pressure changes by +4.08 and −3.72 GPa, which is a bulk modulus of 195 GPa. Each 1% of volume changes a by 0.36% and c by 0.27%.", "The integral of the spin density's size, which is 0.35 μB per atom, changes by −4.68% when squeezed and by +4.75% when stretched, so d ln m/d ln V is 2.36."]}, "run_times": {"this_property": ["r²SCAN relaxation in a fixed cell, 7 runs (16 atoms, 360 k-points, spin-polarised): from 26 s to 89 s (both of those: 1 step) on 16 vCPUs, summing to 6.4 min."]}}